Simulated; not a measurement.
{"formula": "Sm2Bi2Ti3O12", "space_group": "I4/mmm", "property": "infrared spectrum", "method": {"name": "r²SCAN, from the harmonic vibrations at Γ and the Born charges", "program": "our DFT code", "known_error": "In our tests of r²SCAN on 200 measured infrared and Raman lines of 41 crystals, half of the frequencies were within 1.6% and nine in ten within 7%, soft ones worst, but no intensity was compared with a measurement; none of those tests used our PAW files with 4f in the core."}, "notes": ["Only a few kinds of bond are examined in naming a mode's motion, so it may also stretch others.", "The lines are at their harmonic, transverse frequencies, and a negative one is imaginary. Stability away from Γ wasn't calculated. Intensities are areas, averaged over directions and for a mole of the formula as it's written. A relative one has the largest as 100, and is null where symmetry forbids the line. Brackets give the direction of the field that is absorbed. Only the main shares of the kinetic energy are given.", "The values leave out spin–orbit coupling.", "The remaining notes are on the crystal's structure and ground state.", "Sm is calculated as trivalent, with its 4f electrons held in the core, so their moment and levels are left out. Its PAW file is pslibrary's, regenerated with an added f projector that was set by agreement with VASP.", "Sm's empty 4f level may really lie below the conduction band, and narrow the gap.", "The gap in r²SCAN is usually too narrow, unless a real 4f level lies inside it.", "The ground state's values with spin–orbit coupling are our DFT code's without it, plus the changes that VASP finds in r²SCAN, since our DFT code can't add it with our PAW files that hold 4f electrons in the core."], "caution": "Some of these results are doubtful; see the notes after them.", "values": {"infrared_active_lines": 18, "strongest_line_cm-1": null, "as_calculated_for_the_unstable_structure": {"strongest_line_cm-1": 226, "its_intensity_km_per_mol": 5974, "total_intensity_km_per_mol": 30331, "highest_polar_longitudinal_frequency_cm-1": 839, "lines": [{"frequency_cm-1": -91, "symmetry": "Eu (⊥ c)", "relative_intensity": 69, "raman_active": false, "kinetic_energy": "O 76%, Sm 22%"}, {"frequency_cm-1": -39, "symmetry": "Eu (⊥ c)", "relative_intensity": 10, "raman_active": false, "kinetic_energy": "Bi 56%, Sm 18%, O 17%"}, {"frequency_cm-1": 24, "symmetry": "Eg", "relative_intensity": null, "raman_active": true, "kinetic_energy": "Sm 45%, Bi 37%"}, {"frequency_cm-1": 46, "symmetry": "Eg", "relative_intensity": null, "raman_active": true, "kinetic_energy": "Bi 53%, Sm 43%"}, {"frequency_cm-1": 61, "symmetry": "A2u (∥ c)", "relative_intensity": 5, "raman_active": false, "kinetic_energy": "Bi 53%, O 23%, Sm 16%"}, {"frequency_cm-1": 99, "symmetry": "Eu (⊥ c)", "relative_intensity": 20, "raman_active": false, "kinetic_energy": "O 63%, Sm 21%, Ti 15%"}, {"frequency_cm-1": 105, "symmetry": "A1g", "relative_intensity": null, "raman_active": true, "kinetic_energy": "Sm 65%, O 17%"}, {"frequency_cm-1": 130, "symmetry": "Eg", "relative_intensity": null, "raman_active": true, "kinetic_energy": "O 44%, Ti 40%"}, {"frequency_cm-1": 153, "symmetry": "B2u", "relative_intensity": null, "raman_active": false, "kinetic_energy": "O 100%"}, {"frequency_cm-1": 153, "symmetry": "A2u (∥ c)", "relative_intensity": 14, "raman_active": false, "kinetic_energy": "Sm 47%, O 35%, Ti 18%"}, {"frequency_cm-1": 165, "symmetry": "Eu (⊥ c)", "relative_intensity": 6, "raman_active": false, "kinetic_energy": "O 61%, Ti 36%"}, {"frequency_cm-1": 169, "symmetry": "A1g", "relative_intensity": null, "raman_active": true, "kinetic_energy": "Bi 90%"}, {"frequency_cm-1": 180, "symmetry": "Eu (⊥ c)", "relative_intensity": 1, "raman_active": false, "kinetic_energy": "O 51%, Ti 49%"}, {"frequency_cm-1": 213, "symmetry": "Eg", "relative_intensity": null, "raman_active": true, "kinetic_energy": "O 86%"}, {"frequency_cm-1": 222, "symmetry": "A2u (∥ c)", "relative_intensity": 1, "raman_active": false, "kinetic_energy": "Ti 54%, O 38%"}, {"frequency_cm-1": 226, "symmetry": "Eu (⊥ c)", "relative_intensity": 100, "raman_active": false, "kinetic_energy": "Ti 55%, O 39%"}, {"frequency_cm-1": 227, "symmetry": "A1g", "relative_intensity": null, "raman_active": true, "kinetic_energy": "Ti 47%, Sm 24%, O 22%"}, {"frequency_cm-1": 260, "symmetry": "Eg", "relative_intensity": null, "raman_active": true, "kinetic_energy": "O 61%, Ti 39%"}, {"frequency_cm-1": 277, "symmetry": "Eu (⊥ c)", "relative_intensity": 53, "raman_active": false, "kinetic_energy": "O 84%"}, {"frequency_cm-1": 293, "symmetry": "Eg", "relative_intensity": null, "raman_active": true, "kinetic_energy": "O 96%"}, {"frequency_cm-1": 310, "symmetry": "B1g", "relative_intensity": null, "raman_active": true, "kinetic_energy": "O 100%"}, {"frequency_cm-1": 312, "symmetry": "B2u", "relative_intensity": null, "raman_active": false, "kinetic_energy": "O 100%"}, {"frequency_cm-1": 332, "symmetry": "Eu (⊥ c)", "relative_intensity": 12, "raman_active": false, "kinetic_energy": "O 96%"}, {"frequency_cm-1": 368, "symmetry": "A2u (∥ c)", "relative_intensity": 82, "raman_active": false, "kinetic_energy": "O 51%, Ti 49%"}, {"frequency_cm-1": 423, "symmetry": "B1g", "relative_intensity": null, "raman_active": true, "kinetic_energy": "O 100%"}, {"frequency_cm-1": 474, "symmetry": "A2u (∥ c)", "relative_intensity": 7, "raman_active": false, "kinetic_energy": "O 81%, Ti 18%"}, {"frequency_cm-1": 497, "symmetry": "Eg", "relative_intensity": null, "raman_active": true, "kinetic_energy": "O 100%"}, {"frequency_cm-1": 511, "symmetry": "A1g", "relative_intensity": null, "raman_active": true, "kinetic_energy": "O 88%"}, {"frequency_cm-1": 533, "symmetry": "A2u (∥ c)", "relative_intensity": 7, "raman_active": false, "kinetic_energy": "O 93%"}, {"frequency_cm-1": 598, "symmetry": "Eu (⊥ c)", "relative_intensity": 33, "raman_active": false, "kinetic_energy": "O 98%", "motion": "stretches Ti–O"}, {"frequency_cm-1": 600, "symmetry": "Eg", "relative_intensity": null, "raman_active": true, "kinetic_energy": "O 98%", "motion": "stretches Ti–O"}, {"frequency_cm-1": 649, "symmetry": "A2u (∥ c)", "relative_intensity": 29, "raman_active": false, "kinetic_energy": "O 85%", "motion": "stretches Ti–O"}, {"frequency_cm-1": 661, "symmetry": "Eu (⊥ c)", "relative_intensity": 53, "raman_active": false, "kinetic_energy": "O 97%", "motion": "stretches Ti–O"}, {"frequency_cm-1": 710, "symmetry": "A1g", "relative_intensity": null, "raman_active": true, "kinetic_energy": "O 99%", "motion": "stretches Ti–O"}, {"frequency_cm-1": 807, "symmetry": "A2u (∥ c)", "relative_intensity": 7, "raman_active": false, "kinetic_energy": "O 76%, Ti 24%", "motion": "stretches Ti–O"}, {"frequency_cm-1": 839, "symmetry": "A1g", "relative_intensity": null, "raman_active": true, "kinetic_energy": "O 73%, Ti 27%", "motion": "stretches Ti–O"}]}}, "structure": {"cell": {"a": 3.793, "c": 32.663}, "sites": [["Sm", "4e", 0, 0, 0.4343], ["Bi", "4e", 0, 0, 0.289], ["Ti", "2a", 0, 0, 0], ["Ti", "4e", 0, 0, 0.1271], ["O", "4c", 0, 0.5, 0], ["O", "4d", 0, 0.5, 0.25], ["O", "4e", 0, 0, 0.0587], ["O", "4e", 0, 0, 0.1815], ["O", "8g", 0, 0.5, 0.1136]], "relaxed_in": "r²SCAN", "starting_structure": "a calculated one from the Materials Project"}, "ground_state": {"method": "r²SCAN", "program": "our DFT code", "energy_above_hull_meV_per_atom": 35, "magnetic_order_without_4f_moments": "none"}, "notes_on_the_results": {"notes": ["By symmetry, the optical modes are 6A1g + 2B1g + 8Eg, seen in Raman spectra alone; 8A2u + 10Eu, seen in infrared spectra alone; and 2B2u, seen in neither.", "The second strongest line, at 368 cm⁻¹, is 82% as strong as the strongest, so a small error could make them change places. No line or strength counts as a value, since the structure is unstable.", "The Born charges, as means over directions and each element's atoms, are 4.21 for Sm, 4.70 for Bi, 6.02 for Ti and −2.99 for O. A line's dipole needn't follow from the mean Born charges, since their principal values run from −5.54 to −1.99 for O.", "An imaginary frequency means that in r²SCAN the crystal would distort along that vibration. Moving the atoms along the vibration at 91i cm⁻¹ would lower the space group to Imm2 or Fmm2, or further, depending on how its components are combined."]}, "run_times": {"this_property": ["Our DFT code, r²SCAN DFPT Γ-point phonons, permittivity and Born charges with their ground state (19 atoms, 81 k-points, 400-point k-mesh for the field's response in a reduced basis): 4.2 min on one H100 GPU."]}}